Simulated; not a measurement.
{"material": "amorphous SiO₂/largely crystalline HfO₂ with an oxide layer of 75% La and 25% Tc", "family": "dipole layers between amorphous silica and largely crystalline hafnia", "design": {"dopant": "La", "codopant": "Tc", "share": 25}, "added_cations_1e14_per_cm2": {"La": 5.44, "Tc": 1.81}, "method": "Learned potentials made this structure. NEP89 quenched the two films, and PET-MAD relaxed them, and then, with every mass set to 25 u, melted the middle of the stack at 5000 K, held it at 3200 K for 4.5 ps, cooled it to 1400 K in 9 ps and then to 100 K, and relaxed it. r²SCAN at 500 eV (PAW, Γ point, dipole correction) then relaxed it for up to 12 steps, towards 0.12 eV/Å. Atoms tagged 0 stayed where the potentials put them, and those tagged 2 moved as one body. The undoped stacks' and crystalline oxides' values were calculated beforehand in the DFT code, with the same PAW files. A threshold shift is the vacuum step of a blank, which is the same stack with a layer of HfO₂, less this stack's. In trials with Tc alone, no chain of bonds joined the silica to the hafnia in 8 of 11 cells. The shift of such a cell is that of two separate faces with the oxide between them, and not of a bonded gate stack.", "check_against_measurements": "This method missed its check: for six elements, differences between mean shifts were 0.32 V off, where 0.25 was allowed and predicting no change gives 0.44. That supports a large change's direction, and not its size. The other quantities are unchecked. No measured shift was compared for Tc.", "limits": "There is no silicon channel, gate metal or fixed charge, and the layer was put at the interface by hand. The potentials have no explicit long-range electrostatics. PET-MAD's energies favour large dipoles more than r²SCAN's do, so it probably exaggerates differences between layers. The slab's free faces can set its gap. The melt's height is fixed by an assumed volume for each oxide, which the added thickness mostly repeats.", "note": "This is one small glass. Its step scatters from glass to glass by 0.6 to 1.2 V, depending on the layer, so only the mean of many is a prediction. A state's shares are as the DFT code divides it among the atoms, and another division would give other shares.", "zero_of_the_shifts": "The blank only adds HfO₂ to HfO₂, which should shift nothing, yet its vacuum step lies 0.26 ± 0.05 V from that of the stack with no layer, for an unknown cause. So the zero of these shifts is unsure by about that much, and those from the blank were mostly more negative than the measured ones.", "threshold_shift_of_all_cells_V": {"mean": -0.511, "standard_error": 0.071, "cells": 113, "mean_from_the_stack_with_no_layer": -0.247}, "r2SCAN": {"vacuum_step_hafnia_less_silica_eV": 0.631, "slab_gap_eV": 0.307, "highest_filled_state_shares": {"O": 0.94, "Si": 0.0, "Hf": 0.04, "Tc": 0.0, "La": 0.02}, "lowest_empty_state_shares": {"O": 0.49, "Si": 0.0, "Hf": 0.02, "Tc": 0.48, "La": 0.01}, "threshold_shift_V": -1.405, "largest_force_left_eV_per_angstrom": 0.056, "dopants": {"La": {"effective_coordination_number": 5.86, "oxygen_bond_angstrom": 2.442, "share_of_its_oxygens_on_Si": 0.29, "share_of_its_oxygens_on_Hf": 0.58}, "Tc": {"effective_coordination_number": 4.28, "oxygen_bond_angstrom": 1.757, "share_of_its_oxygens_on_Si": 0.0, "share_of_its_oxygens_on_Hf": 0.22}}, "Si_O_Si_bridges": 45, "oxygens_on_one_Si": 6, "O_O_bonds": 0}, "structure_from_the_learned_potentials": {"cell_angstrom": [10.5, 10.5, 30.0], "elements": "O O O O O O Si O O O O Si O Si O O O O O O Si Si O O O Si O O Si Si O O Si O O O Si Si O O O Si O Si O Si O O O O O Si Si Si O O Si Si O Si O Si O Si O O O Si O O O Si O O O Hf O O O Hf Hf Hf O O O Hf Hf O O O O O O O O O O O Hf O O Hf O Hf O Hf O O Hf Hf O O Hf O O Hf Hf Hf O O O O O Hf Hf Hf O O O O O O Hf O O O Hf Hf O O Hf Hf O O O O Tc O La O O O O O O O Tc La La O O O La La La O O O", "tags": "100011010110110101000100011010111101001101001011100110001101101100100010121122221211212212122221111112212112212121122112222121111212211211122212111111111111111111111111", "positions_angstrom": [[2.31, 4.517, 14.122], [0.661, 9.747, 8.157], [6.392, 0.08, 5.892], [7.056, 6.276, 7.781], [9.309, 1.103, 11.88], [6.582, 4.482, 9.752], [3.548, 4.322, 8.403], [0.851, 0.4, 13.313], [1.014, 5.761, 5.534], [1.953, 8.821, 10.307], [8.639, 7.851, 12.665], [2.032, 4.522, 5.833], [2.56, 6.659, 11.644], [6.639, 9.388, 9.911], [0.21, 8.219, 6.039], [8.762, 2.117, 9.455], [8.786, 9.761, 6.881], [3.588, 5.431, 9.561], [6.623, 9.384, 8.306], [3.448, 2.837, 9.051], [7.683, 5.137, 8.712], [5.017, 8.967, 12.234], [4.848, 4.446, 7.434], [6.923, 8.059, 5.956], [3.56, 4.6, 5.181], [10.355, 6.12, 9.527], [9.546, 1.444, 15.561], [0.083, 6.417, 7.945], [1.607, 10.148, 9.461], [8.781, 2.547, 7.906], [7.402, 8.03, 10.407], [5.395, 4.151, 12.398], [2.156, 8.215, 11.785], [3.411, 8.914, 12.54], [0.452, 0.403, 5.778], [0.76, 2.804, 12.409], [10.4, 6.648, 6.335], [6.131, 1.59, 6.459], [1.029, 5.124, 10.013], [10.364, 5.902, 13.202], [1.228, 3.154, 5.384], [2.205, 3.399, 12.946], [7.602, 1.926, 7.018], [0.953, 1.858, 6.345], [10.328, 7.249, 10.702], [5.069, 4.354, 5.827], [8.854, 5.599, 9.703], [5.188, 9.363, 10.655], [4.806, 7.698, 14.817], [2.431, 1.623, 6.954], [10.278, 2.245, 7.399], [0.433, 1.264, 12.005], [8.166, 1.568, 10.835], [3.51, 1.493, 8.146], [5.62, 2.829, 5.507], [5.017, 1.381, 7.612], [7.337, 7.236, 11.838], [6.638, 4.292, 11.398], [8.871, 6.285, 5.849], [2.47, 5.336, 10.733], [0.996, 0.724, 10.549], [7.275, 6.494, 6.19], [5.85, 7.552, 12.426], [10.149, 7.194, 12.336], [2.263, 4.556, 7.445], [8.531, 4.134, 7.774], [7.296, 0.257, 10.493], [10.399, 9.663, 6.711], [6.222, 5.468, 5.435], [3.064, 0.186, 8.956], [0.813, 8.32, 12.728], [7.186, 9.444, 6.771], [9.953, 7.938, 15.834], [4.101, 10.183, 24.807], [7.442, 1.302, 14.564], [9.36, 7.307, 20.583], [9.338, 2.537, 22.805], [7.598, 7.743, 24.761], [7.603, 10.186, 24.81], [5.849, 3.784, 24.389], [5.848, 1.811, 20.267], [7.6, 1.126, 23.284], [0.335, 8.963, 20.724], [0.584, 1.179, 21.162], [4.099, 2.49, 24.757], [2.352, 7.987, 20.672], [4.104, 6.371, 23.284], [9.35, 0.007, 22.996], [1.499, 4.341, 17.599], [4.098, 4.934, 24.815], [9.585, 4.82, 19.977], [2.344, 2.53, 22.804], [0.604, 4.93, 24.819], [9.346, 7.784, 22.804], [5.852, 0.008, 22.992], [5.382, 7.484, 19.049], [9.414, 1.965, 19.347], [4.674, 8.988, 17.004], [0.96, 5.264, 19.352], [7.554, 6.489, 21.127], [4.138, 5.406, 17.082], [5.853, 9.036, 24.382], [5.846, 2.534, 22.801], [3.42, 3.363, 17.384], [7.599, 4.935, 24.819], [8.872, 3.155, 20.781], [2.676, 6.384, 19.291], [0.594, 2.488, 24.76], [9.348, 3.785, 24.394], [3.572, 7.299, 17.761], [5.852, 5.255, 23.0], [4.775, 3.097, 18.954], [7.6, 6.374, 23.289], [2.296, 8.74, 18.637], [10.309, 7.071, 18.68], [2.354, 9.033, 24.382], [0.604, 6.368, 23.287], [0.61, 8.566, 17.463], [0.729, 6.495, 21.176], [2.36, 7.78, 22.797], [7.593, 2.492, 24.762], [4.108, 7.741, 24.755], [9.352, 5.258, 23.007], [2.298, 2.061, 20.58], [4.1, 1.122, 23.282], [2.267, 0.745, 14.834], [10.071, 10.115, 18.331], [2.397, 1.876, 18.607], [7.783, 1.204, 21.178], [0.609, 7.739, 24.754], [4.561, 3.175, 15.674], [2.352, 5.252, 22.997], [9.351, 9.037, 24.387], [4.121, 1.457, 21.187], [9.406, 3.852, 15.965], [0.602, 10.18, 24.813], [9.527, 10.463, 20.252], [5.816, 8.761, 20.512], [1.834, 3.905, 20.455], [2.348, 0.004, 22.993], [0.599, 1.12, 23.287], [2.35, 3.784, 24.39], [8.15, 8.965, 20.354], [5.853, 7.783, 22.797], [2.01, 7.221, 16.477], [7.331, 2.44, 17.13], [8.071, 2.679, 15.646], [1.078, 10.135, 15.991], [4.654, 5.148, 14.697], [7.311, 2.755, 11.572], [5.968, 10.495, 19.57], [4.048, 6.499, 21.288], [3.076, 2.064, 13.321], [6.988, 9.342, 15.628], [5.68, 9.99, 13.268], [2.127, 2.242, 15.996], [5.311, 9.258, 15.403], [9.459, 9.778, 14.634], [5.504, 5.342, 20.09], [7.05, 3.795, 14.694], [7.463, 5.627, 11.895], [4.205, 0.223, 15.172], [5.498, 1.973, 13.606], [0.304, 1.831, 17.488], [0.501, 5.692, 15.436], [3.938, 9.148, 20.918], [2.813, 4.057, 11.605], [7.011, 3.555, 20.398]]}, "structure_after_r2SCAN": {"cell_angstrom": [10.5, 10.5, 30.0], "elements": "O O O O O O Si O O O O Si O Si O O O O O O Si Si O O O Si O O Si Si O O Si O O O Si Si O O O Si O Si O Si O O O O O Si Si Si O O Si Si O Si O Si O Si O O O Si O O O Si O O O Hf O O O Hf Hf Hf O O O Hf Hf O O O O O O O O O O O Hf O O Hf O Hf O Hf O O Hf Hf O O Hf O O Hf Hf Hf O O O O O Hf Hf Hf O O O O O O Hf O O O Hf Hf O O Hf Hf O O O O Tc O La O O O O O O O Tc La La O O O La La La O O O", "tags": "100011010110110101000100011010111101001101001011100110001101101100100010121122221211212212122221111112212112212121122112222121111212211211122212111111111111111111111111", "positions_angstrom": [[2.41, 4.452, 13.982], [0.661, 9.747, 8.157], [6.392, 0.08, 5.892], [7.056, 6.276, 7.781], [9.328, 1.08, 11.817], [6.569, 4.462, 9.708], [3.548, 4.322, 8.403], [0.961, 0.276, 13.021], [1.014, 5.761, 5.534], [1.915, 8.925, 10.39], [8.611, 7.772, 12.625], [2.032, 4.522, 5.833], [2.583, 6.695, 11.592], [6.602, 9.351, 9.917], [0.21, 8.219, 6.039], [8.742, 2.068, 9.426], [8.786, 9.761, 6.881], [3.58, 5.478, 9.511], [6.623, 9.384, 8.306], [3.448, 2.837, 9.051], [7.683, 5.137, 8.712], [5.012, 8.897, 12.254], [4.848, 4.446, 7.434], [6.923, 8.059, 5.956], [3.56, 4.6, 5.181], [10.341, 6.134, 9.518], [9.785, 1.473, 15.096], [0.083, 6.417, 7.945], [1.595, 10.185, 9.446], [8.781, 2.547, 7.906], [7.343, 7.978, 10.4], [5.351, 4.099, 12.288], [2.131, 8.23, 11.821], [3.404, 8.886, 12.614], [0.452, 0.403, 5.778], [0.786, 2.787, 12.355], [10.4, 6.648, 6.335], [6.131, 1.59, 6.459], [1.019, 5.154, 9.998], [10.35, 5.759, 12.986], [1.228, 3.154, 5.384], [2.275, 3.336, 12.815], [7.602, 1.926, 7.018], [0.953, 1.858, 6.345], [10.307, 7.311, 10.635], [5.069, 4.354, 5.827], [8.849, 5.596, 9.707], [5.152, 9.305, 10.67], [5.014, 7.686, 15.054], [2.431, 1.623, 6.954], [10.278, 2.245, 7.399], [0.45, 1.278, 11.874], [8.157, 1.522, 10.808], [3.51, 1.493, 8.146], [5.62, 2.829, 5.507], [5.017, 1.381, 7.612], [7.294, 7.168, 11.822], [6.625, 4.245, 11.345], [8.871, 6.285, 5.849], [2.467, 5.368, 10.691], [0.951, 0.86, 10.367], [7.275, 6.494, 6.19], [5.792, 7.442, 12.424], [10.121, 7.123, 12.264], [2.263, 4.556, 7.445], [8.531, 4.134, 7.774], [7.263, 0.215, 10.51], [10.399, 9.663, 6.711], [6.222, 5.468, 5.435], [3.064, 0.186, 8.956], [0.779, 8.217, 12.747], [7.186, 9.444, 6.771], [10.033, 7.867, 15.539], [4.227, 9.943, 24.372], [7.608, 1.212, 14.232], [9.449, 7.116, 20.163], [9.463, 2.296, 22.37], [7.723, 7.503, 24.326], [7.729, 9.946, 24.374], [5.974, 3.544, 23.954], [5.977, 1.615, 19.923], [7.726, 0.886, 22.849], [0.423, 8.759, 20.252], [0.744, 0.89, 20.733], [4.224, 2.25, 24.321], [2.429, 7.839, 20.293], [4.229, 6.13, 22.848], [9.476, -0.234, 22.56], [1.609, 4.197, 17.227], [4.224, 4.693, 24.38], [9.63, 4.73, 19.544], [2.469, 2.29, 22.369], [0.729, 4.69, 24.384], [9.471, 7.544, 22.369], [5.978, -0.233, 22.557], [5.508, 7.347, 18.578], [9.578, 1.856, 19.022], [4.827, 9.246, 17.1], [1.041, 5.106, 18.982], [7.63, 6.311, 20.68], [4.236, 5.254, 16.816], [5.979, 8.795, 23.946], [5.972, 2.294, 22.366], [3.52, 3.202, 17.058], [7.724, 4.695, 24.384], [8.996, 3.053, 20.413], [2.749, 6.262, 18.877], [0.719, 2.248, 24.325], [9.473, 3.545, 23.959], [3.682, 7.206, 17.432], [5.978, 5.014, 22.564], [4.878, 2.92, 18.593], [7.726, 6.133, 22.854], [2.426, 8.635, 18.26], [10.439, 6.89, 18.223], [2.48, 8.792, 23.947], [0.73, 6.127, 22.852], [0.704, 8.485, 17.157], [0.845, 6.307, 20.746], [2.485, 7.539, 22.362], [7.719, 2.252, 24.327], [4.233, 7.501, 24.32], [9.477, 5.018, 22.572], [2.4, 1.851, 20.197], [4.226, 0.881, 22.847], [2.354, 0.609, 14.545], [10.105, 10.014, 17.915], [2.514, 1.706, 18.207], [7.92, 1.014, 20.752], [0.734, 7.498, 24.318], [4.688, 3.082, 15.345], [2.478, 5.012, 22.562], [9.477, 8.797, 23.952], [4.224, 1.24, 20.758], [9.486, 3.802, 15.768], [0.727, 9.939, 24.377], [9.6, 10.309, 19.863], [5.941, 8.521, 20.167], [1.776, 3.659, 20.05], [2.474, -0.236, 22.558], [0.725, 0.88, 22.851], [2.475, 3.544, 23.954], [8.258, 8.77, 19.945], [5.979, 7.543, 22.362], [2.189, 7.178, 16.062], [7.55, 2.205, 16.775], [8.242, 2.599, 15.292], [1.158, 10.045, 15.69], [4.707, 5.169, 14.518], [7.309, 2.725, 11.511], [6.093, 10.285, 19.255], [4.226, 6.263, 20.832], [3.147, 1.971, 13.052], [7.078, 9.552, 15.663], [5.758, 9.864, 13.27], [2.228, 2.132, 15.633], [5.407, 9.323, 15.511], [9.504, 9.743, 14.413], [5.665, 5.149, 19.6], [7.169, 3.721, 14.434], [7.442, 5.567, 11.869], [4.303, 0.21, 15.064], [5.552, 1.91, 13.463], [0.405, 1.764, 17.153], [0.581, 5.64, 15.244], [4.059, 8.916, 20.529], [2.822, 4.05, 11.48], [7.136, 3.363, 19.998]]}, "run_times": ["melt and quench of 2 cells with the learned potential PET-MAD, 64 runs (168 atoms): 2,134 to 11,784 s each on 4 vCPUs (AMD EPYC, Intel Xeon).", "r²SCAN relaxation, 128 runs (168 atoms): 155 to 1,141 s each on 16 vCPUs (AMD EPYC, Intel Xeon).", "HSE06 single point, 4 runs (168 atoms): 984 to 2,833 s each on 16 vCPUs (AMD EPYC, Intel Xeon)."]}